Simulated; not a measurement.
{"formula": "YGaO3", "space_group": "Pnma", "property": "doping limits", "method": {"name": "r²SCAN supercells of the charged native defects, at one k-point, corrected for their size, and set against HSE06's band edges", "program": "VASP 6.6.1, with our DFT code for the band edges and the permittivity, and pydefect 0.10.1 for the correction", "known_error": "Where two crystals' limits differed by 0.75 eV or more, the one with the lower value had reached the higher measured carrier density in 26 of 26 p-type pairs, mostly against three oxides, and 36 of 47 n-type ones, and in wide gaps the limits can be too hopeful by 0.7 eV or more."}, "notes": ["The limits are from vacancies of Y, Ga and O; interstitial Y, Ga and O; the antisites O on Y, O on Ga, Y on O, Ga on O and Ga on Y. Net charges are in brackets, with any spin. With its electrons paired, each is taken at its usual charges, or, if it has none, at growing charges of both signs, up to one that is too great for it, and beyond 4 only as far as its ions' full charges lead. Unpaired electrons are tried where one of those states has a level for them. A listed state needn't be the defect's stable one anywhere in the gap, and at a high charge may include carriers that the host traps beside it. The supercell has 80 atoms, and its images lie 10.5 Å apart. There, at one mean-value k-point, away from Γ, VASP relaxed 95 defect structures with PBEsol, and then, with r²SCAN, each defect's best at each charge that it held. A relaxation stops, often at its first step in the second functional, once it is predicted to gain under 4 meV more in the first or 8 meV in the second, and that gain is counted. One that runs out of steps may have up to 50 meV left. The size correction (after Kumagai and Oba) uses a static permittivity of 17.5 to 19.9 by axis.", "A limit is the Fermi level at which the first of these native defects costs nothing, and says nothing of whether a dopant dissolves or is shallow.", "The remaining notes are on the crystal's structure and ground state.", "The gap in r²SCAN is typically 20 to 30% too narrow, by our tests."], "caution": "Some of these results are doubtful; see the notes after them.", "values": {"host_band_gap_eV": 5.82, "p_type_limit_above_valence_band_eV": 1.13, "n_type_limit_below_conduction_band_eV": 1.21, "growth_for_these_limits": "the best for each doping"}, "structure": {"cell": {"a": 5.536, "b": 7.545, "c": 5.256}, "sites": [["Y", "4c", 0.0671, 0.25, 0.4821], ["Ga", "4a", 0, 0, 0], ["O", "4c", 0.4651, 0.25, 0.6057], ["O", "8d", 0.197, 0.5543, 0.6952]], "relaxed_in": "r²SCAN", "starting_structure": "a calculated one from the Materials Cloud three-dimensional crystals database, as copied in the data set Massive Atomic Diversity"}, "ground_state": {"method": "r²SCAN", "program": "our DFT code", "energy_above_hull_meV_per_atom": 31, "magnetic_order": "none"}, "notes_on_the_results": {"notes": ["Aligned by the mean electrostatic potential, HSE06's valence-band top lies 0.78 eV below r²SCAN's, and its conduction-band bottom 0.24 eV above r²SCAN's, whose gap is 4.80 eV with the supercell's settings. The chemical potentials are bounded by the crystal's competing phases, calculated in our DFT code with r²SCAN at 0 K, and by O₂ at 1000 K and 1 bar, with free energies from CODATA and the NIST-JANAF tables. Any lower form of its own formula is ignored. These energies put the crystal 31 meV per atom above its competing phases of other formulas, so it is taken as level with them, which narrows the chemical potentials' range or fixes them.", "p-type limit: 1.13 eV, counted from the valence-band top into the gap. With the Fermi level there, the O vacancy (2+) costs nothing. This is with chemical potentials, counted from the elements at 0 K, of −8.03 eV for Y, −3.82 eV for Ga and −1.10 eV for O, in equilibrium with O₂ gas at 1000 K and 1 bar, solid Y₂O₃ from the Materials Project and solid Y₃Ga₅O₁₂ from the Materials Project.", "In that growth, with the Fermi level at the valence-band top, the formation energies, in the order in which the donors would pin it, are −2.27 eV for the O vacancy (2+), −2.88 eV for Ga on O (5+), −1.30 eV for interstitial Ga (3+), −1.79 eV for Y on O (5+), −0.29 eV for Ga on O (4+, spin 1/2), 0.98 eV for Ga on O (3+), 1.78 eV for Y on O (4+, spin 1/2), 1.96 eV for interstitial Y (3+), 1.16 eV for the O vacancy (+, spin 1/2), 2.58 eV for interstitial Ga (2+, spin 1/2), 6.09 eV for Y on O (3+), 5.01 eV for O on Ga (2+, spin 1/2), 5.19 eV for Ga on O (2+, spin 1/2), 6.45 eV for interstitial Y (2+, spin 1/2), 9.63 eV for Y on O (2+, spin 1/2), 5.91 eV for O on Ga (+, spin 1), 6.30 eV for O on Y (+, spin 1), 7.45 eV for interstitial Ga (+), 8.77 eV for Ga on O (+) and 13.49 eV for Y on O (+). Around the O vacancy (2+), its 2 nearest Ga (at first 1.98 to 2.01 Å away) move about 0.25 Å outwards, and its nearest Y (at first 2.28 Å away) moves about 0.15 Å outwards.", "n-type limit: 1.21 eV, counted from the conduction-band bottom into the gap. With the Fermi level there, the Ga vacancy (3−) costs nothing. This is with chemical potentials, counted from the elements at 0 K, of −4.21 eV for Y, 0.00 eV for Ga and −3.65 eV for O, in equilibrium with elemental Ga, solid Y₂O₃ from the Materials Project and solid Y₃Ga₅O₁₂ from the Materials Project.", "In that growth, with the Fermi level at the conduction-band bottom, the formation energies, in the order in which the acceptors would pin it, are −3.63 eV for the Ga vacancy (3−), −3.06 eV for the Y vacancy (3−), −1.53 eV for O on Ga (5−), −0.59 eV for Ga on Y (2−), −0.93 eV for O on Y (5−), 1.08 eV for O on Ga (4−, spin 1/2), 1.17 eV for O on Y (4−, spin 1/2), 0.94 eV for the Y vacancy (2−, spin 1/2), 0.56 eV for Ga on Y (−, spin 1/2), 1.43 eV for the Ga vacancy (2−, spin 1/2), 1.47 eV for interstitial O (2−), 2.30 eV for O on Ga (3−), 2.36 eV for O on Y (3−), 5.84 eV for Ga on O (3−), 5.14 eV for O on Y (2−, spin 1/2), 5.64 eV for O on Ga (2−, spin 1/2), 5.77 eV for Ga on O (2−, spin 1/2), 12.39 eV for Y on O (3−, spin 1), 4.23 eV for interstitial O (−, spin 1/2), 6.40 eV for Ga on O (−), 8.27 eV for O on Y (−), 9.11 eV for O on Ga (−) and 11.78 eV for Y on O (−). Where a defect costs more at a greater charge, by these energies it never takes that charge with the Fermi level in the gap. Around the Ga vacancy (3−), its 6 nearest O (at first 1.98 to 2.01 Å away) move about 0.15 Å outwards.", "HSE06 often falls short in a gap this wide. DD-RSH-CAM, a hybrid whose exact exchange follows the crystal's screening in r²SCAN, puts the band edges 7.0 eV apart, by our DFT code and without spin–orbit coupling. In oxides that is often 0.5 eV or more too wide. With its edges in place of HSE06's, the same defects would give a p-type limit of 1.97 eV and an n-type limit of 1.56 eV. In our tests on four oxides and nitrides, published n-type limits lay within about 0.2 eV of DD-RSH-CAM's, and three p-type ones between the two hybrids'.", "O on Y (3+), O on Y (2+) and O on Ga (3+) are left out, since each doesn't hold that charge here, and takes electrons from the valence band or from distant atoms. Y on O (2−) is left out, since it doesn't hold that charge here, and gives electrons to the conduction band or to distant atoms. Whether a defect holds a charge was tested only in PBEsol or r²SCAN, so a state that is left out might be held with the Fermi level between r²SCAN's band edge and HSE06's. A hole or an electron in a wide orbital that is made of a band's own states is taken to move with that band's edge from r²SCAN to HSE06. The formation energies above include that change, which is 0.78 eV for O on Y (+, spin 1) and 0.78 eV for the Ga vacancy (2−, spin 1/2)."]}, "run_times": {"this_property": ["Our DFT code, r²SCAN single point (20 atoms, 54 k-points): 10 s on 4 vCPUs (AMD EPYC).", "Our DFT code, HSE06 single point with band energies (20 atoms, 24 k-points, bands at 2 k-points): 43 s on 16 vCPUs (AMD EPYC).", "Our DFT code, r²SCAN single point with band energies (20 atoms, 96 k-points, bands at 4 k-points): 16 s on 4 vCPUs (AMD EPYC).", "Our DFT code, r²SCAN DFPT Γ-point phonons, permittivity and Born charges with their ground state (20 atoms, 54 k-points, further k-points of its own for the field's response): 30 s on 16 vCPUs (AMD EPYC).", "pydefect, finite-size charge corrections, 141 runs: 1 to 3 s each on 4 vCPUs, summing to 5.9 min.", "Our DFT code, r²SCAN DFPT permittivity and Born charges with their ground state (20 atoms, 54 k-points, further k-points of its own for the field's response): 86 s on 4 vCPUs (Intel Xeon Platinum 8259CL).", "Our DFT code, RPA@r²SCAN dielectric matrix at one q-point with its ground state (20 atoms, 2 k-points, 916 empty bands, 150 eV screening cutoff): 16 s on 16 vCPUs (AMD EPYC).", "Our DFT code, DD-RSH-CAM single point (20 atoms, 24 k-points): 34 s on 16 vCPUs (AMD EPYC).", "Our DFT code, DD-RSH-CAM's screened stand-in single point with band energies (20 atoms, 24 k-points, bands at 2 k-points): 46 s on 16 vCPUs (AMD EPYC).", "Its runs, timed or not, include those on the perfect crystal, and any on an element, but not those behind its hull of competing phases."]}}